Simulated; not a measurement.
{"formula": "AgPdGaO4", "space_group": "Imma", "property": "electronic permittivity and Born charges", "method": {"name": "HSE06 perturbation theory, with the ions held, on the structure from r²SCAN", "program": "dft", "known_error": "In our tests of HSE06 on 19 crystals without moments, the electronic permittivity was typically 2% from the measured one, and at worst 35% too low."}, "notes": ["The indices and the reflectance, at normal incidence, hold well below the gap and above the vibrations, and the polarisability is by Clausius and Mossotti's relation. A single permittivity is a mean over directions, and the single index and the reflectance follow from the mean electronic permittivity. The principal indices are listed lowest first, and the birefringence is their spread.", "Tensors have x along a and y in the plane of a and b, and a Born tensor is that of the atom at its site's listed position, with a row for each direction of the field. An element's sites are numbered in the structure's order.", "The structure's stability wasn't tested in HSE06.", "The remaining notes are on the crystal's structure and ground state.", "r²SCAN puts Cu's and Ag's filled d levels too high, so such a compound's gap is typically 0.8 to 1.5 eV too narrow, and can close."], "caution": "Some of these results are doubtful; see the notes after them.", "values": {"electronic_permittivity": 7.04, "refractive_index": 2.65, "principal_refractive_indices": [2.471, 2.572, 2.897], "birefringence": 0.426, "reflectance_below_the_gap": 0.205, "electronic_polarisability_Å3_per_formula_unit": 13.3, "electronic_permittivity_tensor": [[6.11, 0, 0], [0, 8.39, 0], [0, 0, 6.61]], "born_charges_e": [{"site": "Ag", "mean": 1.15, "tensor": [[1.14, 0, 0], [0, 1.29, 0], [0, 0, 1.01]]}, {"site": "Pd", "mean": 3.14, "tensor": [[0.97, 0, 0], [0, 5.96, 1.88], [0, 1.11, 2.48]]}, {"site": "Ga", "mean": 3.22, "tensor": [[3.48, 0, 1.71], [0, 3.05, 0], [2.48, 0, 3.14]]}, {"site": "O1", "mean": -1.83, "tensor": [[-1.49, 0, 0], [0, -1.71, -0.34], [0, -0.57, -2.3]]}, {"site": "O2", "mean": -1.92, "tensor": [[-1.3, 0, -0.68], [0, -3.44, 0], [-0.35, 0, -1.02]]}]}, "structure": {"cell": {"a": 6.026, "b": 6.33, "c": 8.724}, "sites": [["Ag", "4e", 0, 0.25, 0.6406], ["Pd", "4a", 0, 0, 0], ["Ga", "4c", 0.25, 0.25, 0.25], ["O", "8h", 0, 0.0462, 0.2313], ["O", "8i", 0.2132, 0.25, 0.0183]], "relaxed_in": "r²SCAN", "starting_structure": "a calculated one from the Alexandria database"}, "ground_state": {"method": "r²SCAN", "program": "dft", "energy_above_hull_meV_per_atom": 46, "magnetic_order": "none"}, "notes_on_the_results": {"notes": ["Where the gap without exact exchange is narrow or closed, as it is here, HSE06's electronic permittivity can be far off."]}, "run_times": {"this_property": ["HSE06 single point (14 atoms, 48 k-points): 20 s on 16 vCPUs (Intel Xeon).", "HSE06 DFPT permittivity and Born charges with their ground state (14 atoms, 48 k-points, further k-points of its own for the field's response): 2.9 min on 16 vCPUs (Intel Xeon).", "Together these used 51 vCPU-minutes."]}}